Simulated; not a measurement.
{"formula": "ScZrRhAu", "space_group": "P4mm", "property": "relaxed structure and formation energy", "method": {"name": "r²SCAN", "program": "our DFT code", "known_error": "On alloys and other crystals with few anions or none in our tests, it missed measured formation enthalpies by 0.05 eV per atom and volumes by 1.5% on average. Its competing phases and elements may have used any of our builds. Put on one zero, their energies agreed within 0.13 meV per atom in nine of ten, but about one magnetic run in fifty ended in another state."}, "notes": ["A learned potential took the relaxation's first steps, and DFT finished it. No distortion of lower symmetry was looked for, except any that an order of spins or orbitals brings, so the crystal may be unstable against one.", "The values with spin–orbit coupling rest on a further run, with no atom moved and the spins started along c. All the others leave it out. In our tests on six compounds, our DFT code and VASP differed by 0.01 eV per atom on average in the coupling's effect on the formation energy.", "The hull is built from a list of measured and predicted phases of these elements, in the same method. Most of those were relaxed by a learned potential and then loosely by DFT, which in a few left the potential's cell as it was.", "In our tests the cohesive energies of 22 transition metals missed by 0.4 eV per atom on average, and a compound carries its elements' errors in proportion.", "The states at the Fermi level are averaged over about 0.1 eV.", "The formation energy is relative to hcp Sc (ferromagnetic in r²SCAN, unlike the real metal; the moments lower that metal by about 40 meV per Sc atom), ω-Zr (lower in r²SCAN than its usual form), fcc Rh and fcc Au.", "Our list of phases has no other structure of this formula, so none was compared."], "caution": "Some of these results are doubtful; see the notes after them.", "structure": {"cell": {"a": 3.171, "c": 7.278}, "sites": [["Sc", "1a", 0, 0, 0], ["Zr", "1a", 0, 0, 0.4667], ["Rh", "1b", 0.5, 0.5, 0.2249], ["Au", "1b", 0.5, 0.5, 0.7458]], "relaxed_in": "r²SCAN", "before_relaxation": {"source": "a calculated one from the Alexandria database", "space_group": "P4mm", "cell": {"a": 3.328, "c": 6.793}, "sites": [["Sc", "1a", 0, 0, 0], ["Zr", "1a", 0, 0, 0.4737], ["Rh", "1b", 0.5, 0.5, 0.2426], ["Au", "1b", 0.5, 0.5, 0.746]]}}, "values": {"formation_energy_eV_per_atom": -0.784, "energy_above_hull_meV_per_atom": 82, "cohesive_energy_eV_per_atom": 5.43, "band_gap_eV": 0.0, "states_at_fermi_level_per_eV_per_atom": 0.83, "unenhanced_sommerfeld_coefficient_mJ_per_K2_per_mol_of_atoms": 1.97, "density_g_per_cm3": 9.89, "volume_Å3_per_atom": 18.3, "magnetic_order": "antiferromagnetic", "kind_of_order_is_decided_in_this_method": false, "net_moment_μB_per_formula_unit": 0.0, "formation_energy_with_spin_orbit_eV_per_atom": -0.798, "band_gap_with_spin_orbit_eV": 0.0, "states_at_fermi_level_with_spin_orbit_per_eV_per_atom": 0.82, "dimensions_of_bonding": 3, "is_polar": true, "nearest_neighbours_Å": {"Sc–Rh": 2.78, "Zr–Rh": 2.85, "Sc–Au": 2.91}, "neighbours": {"Sc": "4 Rh at 2.78 Å, 4 Au at 2.91 Å, 4 Sc at 3.17 Å and 1 Zr at 3.40 Å", "Zr": "4 Rh at 2.85 Å, 4 Au at 3.03 Å, 4 Zr at 3.17 Å and 1 Sc at 3.40 Å", "Rh": "4 Sc at 2.78 Å, 4 Zr at 2.85 Å and 4 Rh at 3.17 Å", "Au": "4 Sc at 2.91 Å, 4 Zr at 3.03 Å and 4 Au at 3.17 Å"}, "shortest_distances_of_other_pairs_Å": {"Rh–Au": 3.49}, "lowest_mixture_of_other_formulas": [{"formula": "ZrRh", "space_group": "Pnma", "share_of_atoms": 0.5, "formation_energy_eV_per_atom": -0.871, "structure_is_from": "the Materials Project"}, {"formula": "ScAu", "space_group": "Cmcm", "share_of_atoms": 0.5, "formation_energy_eV_per_atom": -0.86, "structure_is_by_analogy": true}], "energy_above_that_mixture_meV_per_atom": 82}, "notes_on_the_results": {"notes": ["The ScAu in the mixture lies 5 meV per atom below a measured form, which is in space group Pm-3m (COD 1510291).", "The magnetic order is undecided, since the lowest states are too close to rank with confidence. DFT often gives a metal weak moments that the real one lacks, so this one's may not be real."]}, "run_times": {"relaxation_and_ground_state": ["The learned potential PET-MAD, first guess at the structure, which DFT may not use (4 atoms): 14 s on 4 vCPUs (AMD EPYC).", "Our DFT code, r²SCAN single point, 12 runs: from 5 s (4 atoms, 432 k-points, light settings) to 35 s (8 atoms, 216 k-points, spin-polarised, light settings) on 4 vCPUs, summing to 3.0 min.", "Our DFT code, r²SCAN single point, 3 runs (8 atoms, 1,728 k-points, spin-polarised): 37 s to 1.7 min each on 16 vCPUs (AMD EPYC), summing to 3.4 min.", "Our DFT code, r²SCAN relaxation (4 atoms, 486 k-points, 8 steps): 21 s on 4 vCPUs (Intel Xeon).", "Our DFT code, r²SCAN relaxation, 3 runs: from 16 s (4 atoms, 2,890 k-points, 6 steps) to 91 s (8 atoms, 1,728 k-points, spin-polarised, 9 steps) on 16 vCPUs (AMD EPYC), summing to 2.2 min.", "Our DFT code, r²SCAN single point with band energies (8 atoms, 1,728 k-points, bands at 162 k-points, spin-polarised): 80 s on 16 vCPUs (Intel Xeon).", "Our DFT code, r²SCAN single point with density of states, 2 runs (8 atoms, 162 k-points, 1,296-point k-mesh for the density of states, spin-polarised): 18 to 20 s each on 16 vCPUs.", "Our DFT code, r²SCAN+SOC single point with density of states (8 atoms, 162 k-points, 1,296-point k-mesh for the density of states): 35 s on 16 vCPUs (AMD EPYC).", "Together these used 2.4 vCPU-hours."]}}